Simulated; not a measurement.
{"formula": "C8H11N5O3", "space_group": "P-1", "property": "orbital make-up of the electronic states", "method": {"name": "r²SCAN+rVV10, with Löwdin's projections of the states", "program": "our DFT code", "known_error": "In our tests on 61 crystals, our DFT code and VASP agreed within 0.05 eV on a centre and 1 point on a share nine times in ten, but another choice of orbitals often changes a share by 10 to 60% of itself, and typically moves a centre by 0.1 eV, or by 0.3 for an early metal's d and 0.7 for a metal's p."}, "notes": ["Our DFT code projects the states on free atoms' orbitals, made orthogonal by Löwdin's method, and our own script averages over energy, so counts and shares are approximate.", "A shell's centre is the mean energy of the middle 80% of its filled states, over all its element's atoms, and its marks are the means around their 10% and 90% points. Its count includes its share of the bonds, so a formally empty shell has one too.", "Energies are from the valence-band top, and states are counted down to −12 eV. A shell may have gaps between its marks, so its centre is a mean and needn't be a level. Weight in a distant band can pull a mark far out, and the centre too.", "The shares of the highest filled and the lowest empty state are means over any states that are degenerate with them. Those within 0.3 eV can differ, since a flatter band nearby can outweigh that state.", "The rest of the states lies in shells that aren't named, such as most elements' outer s, or in no orbital, as between the atoms.", "The remaining notes are on the crystal's structure and ground state.", "In a crystal of molecules, the gap in r²SCAN+rVV10 was typically 35 to 45% narrower than by G₀W₀ in our tests."], "caution": "Some of these results are doubtful; see the notes after them.", "values": {"filled_shells": {"C 2p": {"electrons_per_atom": 2.4, "centre_eV": -5.85, "lower_mark_eV": -9.9, "upper_mark_eV": -2.2}, "H 1s": {"electrons_per_atom": 0.6, "centre_eV": -6.25, "lower_mark_eV": -10.6, "upper_mark_eV": -3.1}, "O 2p": {"electrons_per_atom": 4.7, "centre_eV": -3.27, "lower_mark_eV": -6.9, "upper_mark_eV": -0.9}, "N 2p": {"electrons_per_atom": 3.6, "centre_eV": -5.39, "lower_mark_eV": -10.6, "upper_mark_eV": -1.2}}, "shares_within_0.3_eV_of_the_valence_band_top_percent": {"C 2p": 50, "N 2p": 26, "O 2p": 21, "H 1s": 2, "the rest": 1}, "shares_within_0.3_eV_of_the_conduction_band_bottom_percent": {"C 2p": 59, "N 2p": 22, "O 2p": 13, "H 1s": 2, "the rest": 5}, "shares_of_the_highest_filled_state_percent": {"C 2p": 55, "N 2p": 25, "O 2p": 17, "H 1s": 2, "the rest": 1}, "shares_of_the_lowest_empty_state_percent": {"C 2p": 58, "N 2p": 21, "O 2p": 13, "H 1s": 3, "the rest": 5}}, "structure": {"cell": {"a": 8.049, "b": 8.311, "c": 8.656, "alpha": 72.54, "beta": 62.17, "gamma": 64.57}, "sites": [["C", "2i", 0.0394, 0.1838, 0.1714], ["C", "2i", 0.0534, 0.7184, 0.949], ["C", "2i", 0.0526, 0.1951, 0.4452], ["C", "2i", 0.1493, 0.6093, 0.1674], ["C", "2i", 0.1963, 0.5613, 0.6492], ["C", "2i", 0.2063, 0.555, 0.92], ["C", "2i", 0.4156, 0.8765, 0.7114], ["C", "2i", 0.436, 0.2998, 0.7539], ["H", "2i", 0.0511, 0.8437, 0.4262], ["H", "2i", 0.0949, 0.1441, 0.8174], ["H", "2i", 0.1023, 0.2923, 0.4572], ["H", "2i", 0.1566, 0.5956, 0.2926], ["H", "2i", 0.1804, 0.0773, 0.3964], ["H", "2i", 0.3348, 0.9173, 0.9617], ["H", "2i", 0.3901, 0.2073, 0.8718], ["H", "2i", 0.457, 0.2521, 0.64], ["H", "2i", 0.4252, 0.6907, 0.2639], ["H", "2i", 0.4533, 0.2727, 0.1138], ["H", "2i", 0.4691, 0.2167, 0.3852], ["O", "2i", 0.1782, 0.0383, 0.1549], ["O", "2i", 0.2516, 0.4947, 0.5169], ["O", "2i", 0.2794, 1.0043, 0.675], ["N", "2i", 0.0196, 0.7508, 0.1099], ["N", "2i", 0.0426, 0.7269, 0.6813], ["N", "2i", 0.2662, 0.4862, 0.0555], ["N", "2i", 0.2798, 0.4765, 0.7728], ["N", "2i", 0.4364, 0.8403, 0.8621]], "relaxed_in": "r²SCAN+rVV10", "starting_structure": "a measured one from the Crystallography Open Database"}, "ground_state": {"method": "r²SCAN+rVV10", "program": "our DFT code", "energy_above_hull_meV_per_atom": 142, "magnetic_order": "none"}, "notes_on_the_results": {"notes": ["What a shell has below the lowest energy that is counted, as in the 2s bands of N, O and F, is left out, so its count can be short. That limit may run through a band here, so the marks and centres of H 1s and N 2p may depend on it."]}, "run_times": {"this_property": ["Our DFT code, r²SCAN+rVV10 single point with density of states (54 atoms, 4×4×4 k-mesh, 576-point k-mesh for the density of states): 2.1 min on 16 vCPUs (AMD EPYC)."]}}